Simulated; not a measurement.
{"formula": "Sr3CaMn2O8", "space_group": "P4mm", "property": "surface energy and band edges", "of": {"face": "(1 1 0)", "termination": "half a plane of O, with Sr3CaMn2O4 at 1.33 Å beneath it as cut"}, "method": {"name": "r²SCAN+U (U = 1.7 eV on Mn) on a slab, with HSE06 for the band edges that are marked so", "program": "dft", "known_error": "Magnets with a gap are untested, and on ten faces of other crystals ionisation energies were on average 0.8 eV too low in r²SCAN and 0.4 eV off in HSE06, and up to 1.7 and 1.1 too low. No slab in those tests had a U."}, "notes": ["The slab was started in the crystal's magnetic order, and no other was tried at the face.", "The band edges are the crystal's own, and leave out the face's states in the gap.", "The moments are sizes, for each element's outermost atoms, however deep those lie. Each is within a sphere whose radius is about 0.4 of its atom's shortest bond, so a change in that bond at the face changes the value by that alone.", "The cut leaves half of one plane on each side, and a face that ends in a whole plane can have very different values.", "The cut breaks 18.3 Sr–O (2.60 to 2.67 Å), 6.1 Ca–O (2.52 to 2.67 Å) and 6.1 Mn–O (1.88 Å) bonds per nm², for the two new faces together.", "With a U, the d or f electrons at a face may have several states, and no other was sought.", "The slab is bare and stoichiometric. A learned potential (PET-OMat) chose its cut and starting positions, from which r²SCAN+U relaxed it, with its middle held. A reconstruction may have been missed.", "The remaining notes are on the crystal's structure and ground state.", "In our tests on oxides, the gap in r²SCAN with a U missed measured ones by 0.5 eV on average, and was about as often too wide as too narrow.", "r²SCAN+U can choose the wrong magnetic order, or give one to a crystal that really has none."], "caution": "Some of these results are doubtful; see the notes after them.", "values": {"surface_energy_J_per_m2": 1.15, "ionisation_energy_eV": 5.89, "electron_affinity_eV": 4.64, "ionisation_energy_hse06_eV": 6.62, "electron_affinity_hse06_eV": 4.23, "gap_at_face_eV": 0.81, "filled_surface_states_above_valence_top_eV": 0.44, "tensile_surface_stress_averaged_over_directions_N_per_m": 0.5, "outer_atoms_move_out_from_slab_middle_A": {"O": {"least": -0.31, "greatest": -0.16}}, "moment_within_spheres_of_topmost_atoms_μB": {"Mn": 2.39}, "their_moment_within_spheres_in_the_crystal_μB": {"Mn": 2.53}}, "structure": {"cell": {"a": 3.765, "c": 12.336}, "sites": [["Sr", "1a", 0, 0, 0], ["Sr", "1a", 0, 0, 0.292], ["Sr", "1b", 0.5, 0.5, 0.5061], ["Ca", "1b", 0.5, 0.5, 0.7916], ["Mn", "1a", 0, 0, 0.6535], ["Mn", "1b", 0.5, 0.5, 0.1448], ["O", "1a", 0, 0, 0.4952], ["O", "1a", 0, 0, 0.8066], ["O", "1b", 0.5, 0.5, 0.3029], ["O", "1b", 0.5, 0.5, 0.9855], ["O", "2c", 0.5, 0, 0.1457], ["O", "2c", 0.5, 0, 0.6557]], "relaxed_in": "r²SCAN+U (U = 1.7 eV on Mn)", "starting_structure": "a calculated one from the Materials Project", "slab": {"atoms": 84, "thickness_A": 16.0, "surface_cell": {"a": 5.33, "b": 12.34, "gamma": 90.0}}}, "ground_state": {"method": "r²SCAN+U", "program": "dft", "energy_above_hull_meV_per_atom": 14, "magnetic_order": "antiferromagnetic"}, "notes_on_the_results": {"notes": ["The surface stress isn't converged with thickness: a thinner slab gives 0.1 N/m."]}, "run_times": {"this_property": ["The learned potential PET-OMat, first guess at the structure, which DFT may not use (28 atoms): 15 s on 4 vCPUs (Intel Xeon).", "The learned potential PET-OMat, screening and relaxations of candidate slabs, 3 runs: from 58 s (at most 96 atoms, 1 face) to 3.8 min (at most 200 atoms, 7 faces) on 16 vCPUs, summing to 7.4 min.", "r²SCAN+U single point, 5 runs (spin-polarised, cell with vacuum): from 25 s (56 atoms, 16 k-points) to 2.1 min (84 atoms, 8 k-points) on 16 vCPUs (AMD EPYC), summing to 4.4 min.", "r²SCAN+U single point, 4 runs (28 atoms, spin-polarised): from 28 s (40 k-points) to 57 s (16 k-points, cell with vacuum) on 4 vCPUs, summing to 2.5 min.", "r²SCAN+U relaxation in a fixed cell, 4 runs (spin-polarised, cell with vacuum): from 24 s (28 atoms, 16 k-points, 4 steps) to 3.0 min (84 atoms, 8 k-points, 6 steps) on 16 vCPUs (AMD EPYC), summing to 5.7 min.", "r²SCAN+U single point with band energies, 2 runs (spin-polarised, cell with vacuum): 58 s (56 atoms, 16 k-points, bands at 28 k-points) and 4.3 min (84 atoms, 8 k-points, bands at 22 k-points) on 16 vCPUs (AMD EPYC).", "r²SCAN+U single point with band energies (28 atoms, 18 k-points, bands at 1 k-point, spin-polarised): 22 s on 4 vCPUs (AMD EPYC).", "HSE06 single point with band energies (28 atoms, 18 k-points, bands at 2 k-points, spin-polarised): 50 s on 16 vCPUs (AMD EPYC).", "HSE06 single point, 2 runs (spin-polarised, cell with vacuum): 74 s (28 atoms, 9 k-points) and 2.4 min (56 atoms, 3 k-points) on 16 vCPUs (AMD EPYC).", "Together these used 7.4 vCPU-hours.", "These runs were for 2 cuts of its faces together."]}}